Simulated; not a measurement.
{"formula": "Tb7RhI12", "space_group": "R-3", "property": "effective masses", "method": {"name": "r²SCAN+rVV10 without spin–orbit coupling or phonons, as the bare bands' conductivity masses, averaged over each edge's carriers at 300 K", "program": "Our DFT code and BoltzTraP2 26.3.1", "known_error": "We have no test on the edges of a gap that may lie between d levels, whose masses depend strongly on the functional."}, "notes": ["A carrier's mass is the harmonic mean over directions.", "The distance to the next band is the least at one k-point, among the states within 0.1 eV of the edge.", "Real 4f levels, which are left out, can lie within the gap, and then take the place of a band edge.", "Coordinates of k are in the reciprocal axes of the conventional cell.", "The remaining notes are on the crystal's structure and ground state.", "Tb is calculated as trivalent, with its 4f electrons held in the core, so their moment and levels are left out. Its PAW file is pslibrary's, regenerated with an added f projector that was set by agreement with VASP.", "The ground state's values with spin–orbit coupling are our DFT code's without it, plus the changes that VASP finds in r²SCAN, since our DFT code can't add it with our PAW files that hold 4f electrons in the core."], "caution": "Some of these results are doubtful; see the notes after them.", "values": {"electron_mass_mₑ": 2.5, "electron_masses_by_direction_mₑ": {"in the ab plane": 4.1, "along c": 1.4}, "electron_density_of_states_mass_mₑ": 5.1, "effective_density_of_conduction_states_at_300_K_per_cm3": 2.9e+20, "conduction_bottom_at": "zone-boundary point k = (0.5, 0, 0.5)", "distance_to_the_next_conduction_band_eV": 0.25, "hole_mass_mₑ": 2.0, "hole_masses_by_direction_mₑ": {"in the ab plane": 2.2, "along c": 1.8}, "hole_density_of_states_mass_mₑ": 5.7, "effective_density_of_valence_states_at_300_K_per_cm3": 3.5e+20, "valence_top_at": "zone-boundary point k = (0.5, 0.5, 0)", "distance_to_the_next_valence_band_eV": 0.0}, "structure": {"cell": {"a": 15.436, "c": 10.733}, "sites": [["Tb", "3a", 0, 0, 0], ["Tb", "18f", 0.0442, 0.16, 0.3591], ["Rh", "3b", 0, 0, 0.5], ["I", "18f", 0.016, 0.5876, 0.16], ["I", "18f", 0.0507, 0.1817, 0.8401]], "relaxed_in": "r²SCAN+rVV10", "starting_structure": "a calculated one from the Materials Project"}, "ground_state": {"method": "r²SCAN+rVV10", "program": "our DFT code", "energy_above_hull_meV_per_atom": 0, "magnetic_order_without_4f_moments": "none"}, "notes_on_the_results": {"notes": ["The gap of these bands, 0.13 eV, is well under HSE06's with spin–orbit coupling, 0.45, but HSE06 can overstate the gaps of such compounds, so either may be the nearer.", "The remaining notes are on the crystal's structure and ground state.", "The ground state's band edges weren't searched for again with spin–orbit coupling, so its gap with that may be too wide.", "In r²SCAN+rVV10, a gap as narrow as this crystal's is often half the real one, or less."]}, "run_times": {"this_property": ["Our DFT code, r²SCAN+rVV10 single point with band energies, 6 runs (20 atoms, 28 k-points): from 10 s (bands at 1 k-point) to 2.5 min (bands at 320 k-points) on 16 vCPUs (AMD EPYC), summing to 7.3 min.", "BoltzTraP2, band interpolation and Boltzmann transport (20 atoms, 6 bands, 397 irreducible k-points): 3 s on 4 vCPUs (AMD EPYC).", "Together these used 1.9 vCPU-hours."]}}